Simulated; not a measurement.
{"molecule": "AsH(NEtMe)2", "what": "The cross section and rate for the ionisation of bis(ethylmethylamino)arsine by electrons, with its polarisability, in the gas", "formula": "C6H17AsN2", "ligands": {"NEtMe": "ethylmethylamido"}, "about": "Each species is calculated as one molecule in vacuum, in its lowest form found. Molecules are chosen to fill series, and some have never been made.", "series": ["The ions of MH(NEtMe)2, in the gas", "The ions of AsHX2, in the gas", "The ions of AsH₃₋ₙ(NEtMe)ₙ, in the gas"], "method": {"structure": "The lowest form found of the neutral, a singlet, from starts that the learned potential OrbMol-v2 proposed. It was relaxed in ωB97X-D3(BJ), in PySCF.", "cross_section": "The binary-encounter-Bethe (BEB) model of Kim and Rudd (Phys. Rev. A 50, 3954), a formula with no fitted constant, on the binding and kinetic energies of Hartree–Fock orbitals from PySCF 2.15.1. Those are in def2-TZVP. The level with the largest share (99%) of the orbital that ωB97X-D3(BJ)'s ion lacks is moved to ωB97M-V's vertical ionisation energy, as is any that lies above that, and the others keep Hartree–Fock's energies, which are often too deep. The rates depend strongly on those levels, so they're rougher than the peak. It's the total over all the ions that a collision gives, but leaves out excitation followed by autoionisation. Orbitals of like energies are listed together. Atoms beyond Ne have that basis uncontracted, and SBKJC core potentials, after Huo and Kim (Chem. Phys. Lett. 319, 576). Ionisation from those cores is left out.", "on_G₀W₀'s_levels": "The same sum, on ωB97X-D3(BJ)'s orbitals in that basis, with their binding energies from PySCF's G₀W₀ (density-fitted, by analytic continuation), and with no level moved. Each estimates a band of the photoelectron spectrum, without spin–orbit coupling, though beyond about 20 eV a real band often breaks up into satellites. Levels that DFT puts deeper than 40 eV only keep DFT's energies, and are marked so. A level's make-up is Löwdin's, in the free atoms' orbitals.", "dipole_and_polarisability": "ωB97M-V without its VV10 term, in PySCF, with all electrons in x2c-TZVPPall and diffuse functions. The polarisability is the electronic part alone, from the dipole in small static fields."}, "checks_against_measurements": ["On 13 measured peak cross sections of main-group molecules (etchants, CO2 and halides of Si, Ga, Ge and Sn), BEB on Hartree–Fock's levels is off by a mean of 1.54 Å² (20.6%), and it misses the limits that were set beforehand (20% in values, 50% in their differences, and 85% of those with the right sign). Its mean signed error is -9.8%, and its largest is 3.71 Å². Its differences between related molecules are 38% off, and 10 of the 11 that are clearly not zero have the right sign. On those 13, BEB on G₀W₀'s levels is off by 22.7%, and misses the limits too. On 7 more (alcohols, oxides of nitrogen and C2H2), which are too few to judge, the two are off by 12.5% and 20.6%, or 16.1% and 19.5% with a rough value for SiMe4.", "The rates, and the cross sections away from the peak, aren't checked.", "On 240 measured photoelectron bands up to 20 eV, of 50 small closed-shell molecules with no metal (matched in order), G₀W₀ is off by a mean of 0.24 eV (1.6%) and at most 1.0 eV, which passes the limit of 3% that was set beforehand. On 58 measured first bands of closed shells, many with heavy atoms, G₀W₀ is off by a mean of 0.15 eV (1.3%) and at most 0.5 eV, which passes the limit of 3% that was set beforehand. Radicals' aren't checked.", "On 16 measured polarisabilities (of hydrides, halides, three metallocenes and OsO4), ωB97M-V is off by a mean of 0.31 Å³ (3.6%), which passes the limit of 6% that was set beforehand, as do its trends. It had no case like this one, so this counts as unchecked."], "vertical_ionisation_energy_eV": {"ωB97M-V": 7.74, "PBE0-D3(BJ)": 7.39, "r²SCAN-D4": 7.18, "B2GP-PLYP-D3(BJ)": 7.57, "CCSD(T)": 7.69}, "Hartree–Fock_orbitals_[binding_eV,kinetic_eV,electrons]": [[9.0, 45.0, 2, "moved to the ionisation energy"], [9.8, 25.7, 2], [10.2, 37.6, 2], [12.5, 29.3, 2], [12.7, 32.4, 2], [13.3, 32.8, 4], [13.9, 30.7, 4], [14.7, 28.4, 6], [15.3, 31.0, 2], [16.1, 30.0, 4], [16.5, 26.3, 2], [17.1, 27.6, 4], [17.6, 27.2, 2], [20.2, 30.5, 2], [21.7, 36.5, 2], [23.0, 29.4, 2], [24.5, 37.1, 2], [25.0, 32.8, 2], [27.3, 36.8, 4], [32.5, 44.9, 4], [305.8, 436.0, 12], [422.8, 601.9, 4]], "BEB_cross_section_Å²": {"8 eV": 0.0477, "10 eV": 0.482, "12 eV": 1.39, "15 eV": 3.37, "20 eV": 8.55, "30 eV": 16.5, "50 eV": 23.1, "70 eV": 24.5, "100 eV": 23.9, "200 eV": 18.9, "500 eV": 11.0, "1000 eV": 6.65}, "its_peak": {"eV": 74, "Å²": 24.6}, "BEB_rate_coefficient_for_Maxwellian_electrons_m³_per_s": {"kT = 2 eV": {"value": 7.9e-16, "with_the_methods'_highest_and_lowest_ionisation_energies": [7.9e-16, 1e-15]}, "kT = 3 eV": {"value": 5.4e-15, "with_the_methods'_highest_and_lowest_ionisation_energies": [5.4e-15, 6.1e-15]}, "kT = 5 eV": {"value": 3.2e-14, "with_the_methods'_highest_and_lowest_ionisation_energies": [3.2e-14, 3.5e-14]}, "kT = 10 eV": {"value": 1.7e-13, "with_the_methods'_highest_and_lowest_ionisation_energies": [1.7e-13, 1.7e-13]}}, "on_G₀W₀'s_levels": {"G₀W₀_levels_[binding_eV,kinetic_eV,electrons,make-up]": [[7.9, 46.3, 2, "76% N 2p"], [8.9, 42.8, 2, "61% N 2p"], [9.5, 22.8, 2, "56% As 4p"], [11.9, 31.2, 4, "38% H 1s, 36% C 2p"], [12.5, 33.5, 4, "46% C 2p, 35% H 1s"], [13.1, 31.3, 4, "59% C 2p, 30% H 1s"], [13.8, 29.1, 6, "57% C 2p, 33% H 1s"], [14.2, 31.2, 2, "52% C 2p, 24% H 1s"], [14.8, 30.5, 4, "54% C 2p, 22% H 1s"], [15.3, 26.3, 2, "53% C 2p, 27% H 1s"], [15.8, 28.3, 4, "52% C 2p, 22% H 1s"], [16.2, 27.8, 2, "48% C 2p, 22% N 2p"], [18.3, 33.3, 2, "31% C 2p, 30% H 1s"], [19.4, 37.4, 2, "31% H 1s, 24% C 2p"], [20.5, 30.3, 2, "25% H 1s, 24% C 2s"], [21.7, 38.2, 2, "38% C 2s, 30% H 1s"], [22.0, 31.6, 2, "31% C 2s, 25% H 1s"], [23.9, 37.6, 4, "52% C 2s, 26% H 1s"], [27.6, 45.3, 4, "42% N 2s, 26% C 2s"], [279.8, 435.5, 12, "99% C 1s", "DFT's"], [391.7, 601.4, 4, "100% N 1s", "DFT's"]], "BEB_cross_section_Å²": {"8 eV": 0.0126, "10 eV": 0.63, "12 eV": 1.66, "15 eV": 4.43, "20 eV": 10.6, "30 eV": 19.5, "50 eV": 26.4, "70 eV": 27.7, "100 eV": 26.7, "200 eV": 20.8, "500 eV": 12.1, "1000 eV": 7.26}, "its_peak": {"eV": 71, "Å²": 27.7}, "BEB_rate_coefficient_for_Maxwellian_electrons_m³_per_s": {"kT = 2 eV": 9.7e-16, "kT = 3 eV": 6.7e-15, "kT = 5 eV": 4e-14, "kT = 10 eV": 2e-13}, "agreement": "Its first level, at 7.92 eV, is 2% above ωB97M-V's vertical ionisation energy. Its peak is 13% above that on Hartree–Fock's levels, and its rate at kT = 3 eV is 24% above theirs."}, "in_ωB97M-V": {"dipole_moment_D": 1.21, "mean_polarisability_Å³": 18.6}, "atoms_in_ωB97X-D3(BJ)_Å": "As 0.000 0.000 0.000; H 0.987 0.818 -0.823; C -3.466 0.635 0.697; C -2.750 0.124 -0.555; N -1.461 0.745 -0.826; C -1.516 2.140 -1.213; H -3.670 1.715 0.636; H -2.856 0.456 1.597; H -4.431 0.120 0.833; H -3.400 0.271 -1.438; H -2.589 -0.964 -0.465; H -2.222 2.269 -2.054; H -1.835 2.822 -0.402; H -0.524 2.472 -1.555; C 0.835 0.381 3.938; C -0.165 0.353 2.784; N 0.364 0.923 1.550; C 0.472 2.369 1.555; H 1.120 1.410 4.208; H 1.751 -0.165 3.665; H 0.402 -0.088 4.837; H -1.095 0.878 3.091; H -0.451 -0.693 2.583; H 1.133 2.713 2.368; H 0.909 2.718 0.608; H -0.508 2.869 1.686", "run_times": ["ωB97X-D3(BJ) relaxations of a neutral species, with its vibrations, and its single points in four functionals and with spin–orbit coupling, and its ions at that structure, its Hartree–Fock orbitals and its dipole in small fields, in PySCF (26 atoms): 1,803 s on 8 vCPUs (AMD EPYC).", "ωB97X-D3(BJ) single points of a neutral and its cation, with the neutral's Hartree–Fock orbitals and G0W0 levels, in PySCF (26 atoms): 325 s on 8 vCPUs (AMD EPYC)."]}